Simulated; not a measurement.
{"formula": "FrMgAlF6", "space_group": "Imma", "property": "refractive index and optical absorption", "method": {"name": "r²SCAN by independent particles, moved to HSE06's gap, without excitons, local fields, phonons or spin–orbit coupling", "program": "dft", "known_error": "In our tests on 54 crystals with direct gaps over 1.2 eV, it missed the refractive index measured below the gap by 3% on average, while Abbe numbers were about a quarter too high, and absorption near the edge was often only half the measured."}, "notes": ["The onsets rest on HSE06's gap, which is too narrow in such halides, and leave out excitons, which lower a real edge and so take back part of that error. In our tests on five, that gap lay from 1.5 eV under the measured edge of absorption to 0.3 above it.", "The remaining notes are on the crystal's structure and ground state.", "Nearly all the compounds of Fr from which the hull is built are copies of like elements' compounds, so a missing competing phase is likelier than usual.", "The gap of a halide in r²SCAN is typically 25 to 35% too narrow, by our tests."], "caution": "Some of these results are doubtful; see the notes after them.", "structure": {"cell": {"a": 7.052, "b": 7.234, "c": 10.103}, "sites": [["Fr", "4e", 0, 0.25, 0.6246], ["Mg", "4a", 0, 0, 0], ["Al", "4c", 0.25, 0.25, 0.25], ["F", "4e", 0, 0.25, 0.3028], ["F", "4e", 0, 0.25, 0.9267], ["F", "16j", 0.201, 0.0742, 0.1296]], "relaxed_in": "r²SCAN", "starting_structure": "a guess, made by putting other elements into another crystal's structure, with its cell estimated from like compounds, by learned potentials and a fit to DFT's volumes"}, "values": {"refractive_index_at_long_wavelengths": 1.47, "electronic_permittivity": 2.15, "refractive_index_at_589_nm": 1.47, "birefringence_at_long_wavelengths": 0.003, "birefringence_at_589_nm": 0.003, "abbe_number": 110, "onset_of_direct_absorption_at_1_per_μm_eV": 9.16, "onset_above_band_gap_eV": 0.13, "onset_of_direct_absorption_at_10_per_μm_eV": 10.14, "direct_absorption_at_589_nm_per_μm": 0, "efficiency_of_an_ideal_solar_cell_0.5_μm_thick_by_direct_absorption_percent": 0.0}, "ground_state": {"method": "r²SCAN", "program": "dft", "energy_above_hull_meV_per_atom": 0, "magnetic_order": "none"}, "notes_on_the_results": {"notes": ["Every transition is moved up by 1.23 eV, which makes the least direct gap 9.12 eV, as in HSE06. The band gap in HSE06 is 9.03 eV, and without phonons nothing is absorbed between the two.", "The transition across r²SCAN's least direct gap, at Γ, is allowed: its Kane energy 2|p|²/m is 3.78 eV, as a mean over polarisations (4.8 along a, 0.00 along b and 6.5 along c). That is summed over the 3 transitions within about 0.03 eV of the lowest.", "Some polarisation reaches 1 per μm at 9.13 eV, and at 9.41 eV all of them do, a spread of 0.27 eV. By axis, it is first reached at 9.13 eV along a, 9.41 eV along b and 9.15 eV along c.", "Up to 16 eV, the mean ε₂, smoothed by 0.1 eV, has a peak of 3.4 at 14.8 eV.", "Spin–orbit coupling, which is left out, narrows the least direct gap by 0.31 eV, and may move the onsets by as much."]}, "run_times": {"this_property": ["HSE06 single point with band energies (18 atoms, 3×3×3 k-mesh, bands at 6 k-points): 13 s on 16 vCPUs (AMD EPYC).", "r²SCAN single point with independent-particle optics, 2 runs (18 atoms, 4×4×4 k-mesh): 37 s (1 k-point for the optics, 45 empty bands) and 8.6 min (67 empty bands, k·p interpolation between the k-points) on 4 vCPUs (Intel Xeon).", "Together these used 40 vCPU-minutes."]}}